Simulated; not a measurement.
{"formula": "Rb4BrClF2", "space_group": "Imma", "property": "band gap", "method": {"name": "HSE06, without phonons or spin–orbit coupling, but for the values that name the coupling", "program": "dft"}, "values": {"band_gap_eV": 5.76, "gap_type": "direct", "valence_top_at": "Γ", "conduction_bottom_at": "Γ", "least_direct_gap_eV": 5.76, "band_gap_with_spin_orbit_eV": 5.69}, "structure": {"cell": {"a": 8.641, "b": 8.67, "c": 12.242}, "sites": [["Rb", "8h", 0, 0.0358, 0.7361], ["Rb", "8i", 0.2228, 0.25, 0.5177], ["Br", "4c", 0.25, 0.25, 0.25], ["Cl", "4a", 0, 0, 0], ["F", "4b", 0, 0, 0.5], ["F", "4d", 0.25, 0.25, 0.75]], "relaxed_in": "r²SCAN+rVV10", "starting_structure": "a calculated one from the Alexandria database"}, "ground_state": {"method": "r²SCAN+rVV10", "program": "dft", "energy_above_hull_meV_per_atom": 49, "band_gap_eV": 5.0, "magnetic_order": "none"}, "notes_on_the_results": {"notes": ["The gap with spin–orbit coupling is HSE06's, less the 0.07 eV that the coupling takes from the gap in r²SCAN on this structure."], "on_the_method": {"known_error": "In our tests on ten ionic halides to which it gave 4 to 6 eV, HSE06 was 1.1 to 2.6 eV narrower than the measured band gap."}}, "run_times": {"this_property": ["HSE06 single point with band energies (16 atoms, 16 k-points, bands at 3 k-points): 16 s on 16 vCPUs (Intel Xeon).", "r²SCAN single point, 2 runs (16 atoms): 15 s (3×3×3 k-mesh) and 56 s (108 k-points) on 4 vCPUs (Intel Xeon).", "r²SCAN single point with band energies (16 atoms, 3×3×3 k-mesh, bands at 55 k-points): 9 s on 16 vCPUs (AMD EPYC).", "r²SCAN single point with band energies (16 atoms, 3×3×3 k-mesh, bands at 4 k-points): 15 s on 4 vCPUs (Intel Xeon).", "r²SCAN+SOC single point with band energies (16 atoms, 3×3×3 k-mesh, with a search for the band edges over many further k-points): 17 s on 16 vCPUs (Intel Xeon).", "Together these used 17 vCPU-minutes.", "Of these, the runs added for a study of the band edges with spin–orbit coupling (methods run: r²SCAN, r²SCAN+SOC) used 13 vCPU-minutes.", "A calculation may also rest on runs that weren't added for it."]}}